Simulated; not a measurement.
{"material": "amorphous SiO₂/largely crystalline HfO₂ with an oxide layer of Hg, at 10.9×10¹⁴ cations/cm²", "family": "thinner and thicker dipole layers between amorphous silica and largely crystalline hafnia", "design": {"dopant": "Hg", "codopant": null, "share": 50, "cations": 12}, "added_cations_1e14_per_cm2": {"Hg": 10.88}, "method": "Learned potentials made this structure. NEP89 quenched the two films, and PET-MAD relaxed them, and then, with every mass set to 25 u, melted the middle of the stack at 5000 K, held it at 3200 K for 4.5 ps, cooled it to 1400 K in 9 ps and then to 100 K, and relaxed it. r²SCAN at 500 eV (PAW, Γ point, dipole correction) then relaxed it for up to 12 steps, towards 0.12 eV/Å. Atoms tagged 0 stayed where the potentials put them, and those tagged 2 moved as one body. The undoped stacks' and crystalline oxides' values were calculated beforehand in the DFT code, with the same PAW files. A threshold shift is the vacuum step of a blank, which is the same stack with a layer of HfO₂, less this stack's. The blank's layer has as many cations as this one. What HSE06 adds to the blank is taken from a blank with eight. No cell was tested for whether bonds still join the silica to the hafnia.", "check_against_measurements": "At this dose the method failed its check. With La, Al and Y, mean shifts from the blank were 0.37 V off, where predicting no shift gives 0.29, though the three came out in the measured order. From the stack with no layer, which wasn't the check's zero, they were 0.20 V off. The measured values were interpolated or scaled from other doses, and the other elements and quantities are unchecked at this one. No measured shift was compared for Hg.", "limits": "There is no silicon channel, gate metal or fixed charge, and the layer was put at the interface by hand. The potentials have no explicit long-range electrostatics. PET-MAD's energies favour large dipoles more than r²SCAN's do, so it probably exaggerates differences between layers. The slab's free faces can set its gap. The melt's height is fixed by an assumed volume for each oxide, which the added thickness mostly repeats.", "note": "This is one small glass. Its step scatters from glass to glass by 0.6 to 1.2 V, depending on the layer, so only the mean of many is a prediction. A state's shares are as the DFT code divides it among the atoms, and another division would give other shares.", "zero_of_the_shifts": "The blank only adds HfO₂ to HfO₂, which should shift nothing, yet its vacuum step lies 0.41 ± 0.05 V from that of the stack with no layer, for an unknown cause. So the zero of these shifts is unsure by about that much, and those from the blank were mostly more negative than the measured ones.", "r2SCAN": {"vacuum_step_hafnia_less_silica_eV": 0.128, "slab_gap_eV": 1.542, "highest_filled_state_shares": {"Si": 0.0, "O": 0.95, "Hf": 0.04, "Hg": 0.01}, "lowest_empty_state_shares": {"Si": 0.01, "O": 0.53, "Hf": 0.02, "Hg": 0.44}, "threshold_shift_V": -1.443, "largest_force_left_eV_per_angstrom": 0.171, "dopants": {"Hg": {"effective_coordination_number": 2.49, "oxygen_bond_angstrom": 2.048, "share_of_its_oxygens_on_Si": 0.17, "share_of_its_oxygens_on_Hf": 0.65}}, "Si_O_Si_bridges": 46, "oxygens_on_one_Si": 4, "O_O_bonds": 0}, "structure_from_the_learned_potentials": {"cell_angstrom": [10.5, 10.5, 30.0], "elements": "Si Si Si Si O Si O O O O O O O O Si O Si O O O O Si Si O Si O Si Si O Si O Si O O Si O O Si Si O Si O O O Si O Si O O O O O O O O Si O O O Si O O O O O O Si O O O Si O O O O Hf Hf Hf O O Hf O Hf O Hf O O Hf O O Hf Hf O O Hf Hf O O Hf Hf O O O O Hf O O Hf O Hf O O Hf O O O O O O O Hf O O O O Hf Hf O O O O O Hf Hf O O O O O O O O Hf Hf O Hg Hg O Hg O O Hg O Hg O Hg Hg O Hg O Hg O O Hg O Hg O Hg", "tags": "101101010100101010011001100100000010100100011100110111110010110101011110122222222111122111122121111111221112212121212212111211212211122212122222111111111111111111111111", "positions_angstrom": [[5.469, 1.09, 10.812], [0.029, 0.477, 6.087], [2.881, 0.377, 12.309], [1.28, 1.103, 9.683], [0.359, 4.674, 5.448], [9.516, 2.659, 10.836], [9.82, 3.483, 7.47], [9.256, 1.196, 11.567], [0.684, 6.24, 7.658], [5.674, 0.38, 14.397], [0.181, 1.954, 5.436], [3.672, 9.9, 7.739], [9.826, 7.48, 10.004], [10.15, 7.222, 5.459], [4.587, 3.85, 9.409], [7.643, 7.976, 5.537], [10.283, 6.23, 9.02], [6.54, 6.491, 7.335], [8.519, 3.264, 5.167], [5.287, 0.118, 9.54], [9.993, 6.477, 12.431], [5.299, 6.483, 8.347], [2.772, 0.63, 7.138], [4.889, 7.968, 11.958], [8.313, 10.407, 11.14], [7.267, 3.893, 7.389], [9.726, 9.904, 8.608], [2.108, 5.261, 10.857], [4.418, 3.445, 7.838], [9.18, 8.419, 5.963], [9.658, 9.838, 5.288], [4.358, 3.107, 6.268], [4.987, 6.878, 5.256], [2.139, 1.494, 8.366], [0.033, 4.956, 12.771], [1.559, 10.446, 6.296], [2.649, 9.26, 12.532], [0.732, 6.16, 6.028], [6.57, 6.749, 5.746], [5.288, 8.004, 8.906], [3.713, 6.039, 5.919], [9.44, 8.628, 7.582], [3.912, 6.239, 7.523], [2.089, 0.945, 11.038], [4.413, 9.353, 9.054], [2.655, 6.742, 11.229], [8.556, 4.02, 8.344], [9.779, 0.637, 7.532], [5.322, 2.643, 10.257], [7.589, 6.597, 11.446], [2.232, 6.563, 5.526], [0.333, 2.387, 9.952], [5.446, 5.263, 9.43], [6.873, 0.574, 11.47], [8.402, 3.177, 9.746], [9.008, 7.368, 11.448], [7.074, 5.351, 5.096], [8.817, 5.601, 8.667], [9.608, 3.8, 12.0], [9.993, 3.36, 5.859], [0.766, 5.335, 9.951], [4.413, 0.8, 11.993], [3.708, 4.437, 5.571], [0.57, 10.131, 9.47], [3.584, 1.677, 6.179], [1.56, 4.668, 12.265], [7.146, 3.866, 5.765], [3.196, 4.263, 10.172], [3.267, 8.988, 10.116], [8.438, 10.113, 9.557], [3.36, 8.173, 11.514], [5.812, 2.971, 5.534], [7.918, 4.064, 17.195], [0.765, 6.758, 24.851], [7.768, 6.758, 24.844], [4.268, 0.139, 23.373], [6.017, 2.804, 24.474], [7.767, 0.141, 23.375], [6.017, 4.274, 23.081], [9.519, 6.803, 22.888], [9.516, 2.804, 24.48], [7.855, 9.991, 17.358], [2.173, 1.949, 17.531], [0.837, 3.426, 17.418], [0.761, 9.718, 19.412], [6.018, 6.802, 22.888], [9.518, 4.275, 23.09], [4.306, 4.45, 19.585], [4.052, 5.584, 21.214], [3.582, 1.881, 16.171], [7.966, 9.786, 19.435], [7.768, 5.389, 23.371], [7.763, 3.952, 24.901], [0.747, 5.651, 21.177], [0.768, 5.391, 23.376], [7.765, 4.406, 19.552], [2.742, 0.661, 19.184], [6.202, 3.316, 13.397], [0.731, 4.412, 19.336], [2.582, 1.884, 20.849], [4.653, 8.852, 17.69], [8.001, 5.576, 21.188], [2.514, 1.555, 22.891], [2.516, 9.527, 23.09], [9.508, 1.918, 20.85], [0.82, 2.993, 20.853], [9.504, 0.603, 19.316], [0.765, 0.142, 23.377], [6.019, 1.552, 22.891], [4.119, 9.682, 19.587], [2.513, 6.806, 22.893], [7.718, 2.95, 21.037], [4.267, 5.39, 23.372], [4.023, 4.883, 17.175], [4.269, 6.756, 24.846], [0.842, 0.434, 21.143], [9.516, 9.526, 23.085], [4.268, 3.949, 24.899], [4.214, 0.446, 21.258], [6.018, 9.524, 23.084], [6.025, 1.747, 20.752], [7.819, 0.456, 21.212], [6.002, 3.122, 19.196], [0.767, 1.509, 24.852], [0.922, 0.381, 17.491], [9.556, 7.043, 20.66], [2.517, 2.803, 24.477], [9.421, 3.197, 19.226], [7.766, 9.2, 24.901], [0.764, 9.201, 24.902], [9.593, 5.697, 19.111], [7.855, 8.248, 20.687], [2.409, 7.041, 20.736], [2.516, 8.054, 24.478], [4.268, 9.198, 24.9], [0.767, 3.952, 24.904], [4.315, 2.957, 21.053], [7.767, 1.509, 24.85], [5.993, 0.101, 19.403], [4.266, 1.507, 24.846], [2.517, 4.276, 23.088], [9.516, 1.555, 22.894], [6.018, 8.052, 24.474], [9.516, 8.053, 24.474], [2.704, 3.153, 19.13], [9.256, 4.567, 15.786], [0.606, 1.499, 14.244], [6.024, 5.615, 19.094], [9.466, 1.695, 17.315], [9.671, 8.555, 19.044], [0.11, 4.717, 14.348], [6.862, 4.926, 12.391], [9.315, 1.906, 15.054], [5.971, 4.421, 16.711], [0.734, 8.213, 20.987], [5.038, 10.042, 16.097], [4.128, 6.904, 17.357], [2.388, 8.548, 19.12], [4.637, 2.733, 14.62], [2.437, 5.701, 19.186], [7.533, 8.354, 16.305], [6.804, 6.815, 15.233], [8.718, 8.98, 11.879], [6.004, 7.155, 20.686], [4.114, 8.252, 20.918], [7.532, 1.077, 14.584], [2.458, 1.184, 13.641], [5.808, 7.518, 13.637]]}, "structure_after_r2SCAN": {"cell_angstrom": [10.5, 10.5, 30.0], "elements": "Si Si Si Si O Si O O O O O O O O Si O Si O O O O Si Si O Si O Si Si O Si O Si O O Si O O Si Si O Si O O O Si O Si O O O O O O O O Si O O O Si O O O O O O Si O O O Si O O O O Hf Hf Hf O O Hf O Hf O Hf O O Hf O O Hf Hf O O Hf Hf O O Hf Hf O O O O Hf O O Hf O Hf O O Hf O O O O O O O Hf O O O O Hf Hf O O O O O Hf Hf O O O O O O O O Hf Hf O Hg Hg O Hg O O Hg O Hg O Hg Hg O Hg O Hg O O Hg O Hg O Hg", "tags": "101101010100101010011001100100000010100100011100110111110010110101011110122222222111122111122121111111221112212121212212111211212211122212122222111111111111111111111111", "positions_angstrom": [[5.446, 1.077, 10.819], [0.029, 0.477, 6.087], [2.847, 0.347, 12.356], [1.286, 1.122, 9.709], [0.359, 4.674, 5.448], [9.536, 2.716, 10.839], [9.82, 3.483, 7.47], [9.246, 1.271, 11.565], [0.684, 6.24, 7.658], [5.803, 0.998, 14.283], [0.181, 1.954, 5.436], [3.672, 9.9, 7.739], [9.886, 7.558, 9.926], [10.15, 7.222, 5.459], [4.577, 3.843, 9.407], [7.643, 7.976, 5.537], [10.282, 6.245, 9.006], [6.54, 6.491, 7.335], [8.519, 3.264, 5.167], [5.304, 0.112, 9.531], [9.99, 6.555, 12.33], [5.299, 6.483, 8.347], [2.772, 0.63, 7.138], [4.881, 7.944, 11.929], [8.325, 10.483, 11.126], [7.267, 3.893, 7.389], [9.726, 9.904, 8.608], [2.108, 5.272, 10.819], [4.418, 3.445, 7.838], [9.18, 8.419, 5.963], [9.658, 9.838, 5.288], [4.358, 3.107, 6.268], [4.987, 6.878, 5.256], [2.139, 1.494, 8.366], [0.043, 5.052, 12.721], [1.559, 10.446, 6.296], [2.624, 9.218, 12.516], [0.732, 6.16, 6.028], [6.57, 6.749, 5.746], [5.279, 8.001, 8.904], [3.713, 6.039, 5.919], [9.44, 8.628, 7.582], [3.912, 6.239, 7.523], [2.038, 0.966, 11.104], [4.419, 9.359, 9.052], [2.681, 6.748, 11.14], [8.556, 4.02, 8.344], [9.779, 0.637, 7.532], [5.278, 2.627, 10.258], [7.604, 6.813, 11.253], [2.232, 6.563, 5.526], [0.347, 2.421, 9.949], [5.446, 5.255, 9.425], [6.867, 0.599, 11.46], [8.405, 3.197, 9.748], [9.058, 7.494, 11.363], [7.074, 5.351, 5.096], [8.817, 5.601, 8.667], [9.626, 3.878, 11.975], [9.993, 3.36, 5.859], [0.742, 5.34, 9.945], [4.379, 0.726, 11.968], [3.708, 4.437, 5.571], [0.564, 10.158, 9.476], [3.584, 1.677, 6.179], [1.572, 4.719, 12.242], [7.146, 3.866, 5.765], [3.176, 4.259, 10.136], [3.263, 9.017, 10.105], [8.437, 10.162, 9.544], [3.357, 8.177, 11.49], [5.812, 2.971, 5.534], [7.81, 5.116, 17.089], [0.684, 7.737, 24.744], [7.688, 7.736, 24.737], [4.187, 1.118, 23.266], [5.937, 3.782, 24.367], [7.687, 1.12, 23.268], [5.937, 5.253, 22.974], [9.439, 7.781, 22.781], [9.436, 3.782, 24.374], [7.542, 10.54, 17.297], [2.122, 2.966, 17.403], [0.799, 4.454, 17.332], [0.665, 10.625, 19.372], [5.938, 7.78, 22.781], [9.438, 5.253, 22.983], [4.24, 5.398, 19.512], [3.969, 6.572, 21.094], [3.415, 2.855, 15.949], [7.864, 10.675, 19.339], [7.688, 6.367, 23.264], [7.683, 4.93, 24.794], [0.68, 6.631, 21.059], [0.687, 6.369, 23.27], [7.681, 5.37, 19.451], [2.589, 1.615, 19.058], [6.142, 3.625, 13.14], [0.668, 5.382, 19.232], [2.491, 2.85, 20.748], [4.39, 9.781, 17.557], [7.914, 6.552, 21.067], [2.434, 2.533, 22.784], [2.436, 10.506, 22.983], [9.41, 2.834, 20.735], [0.707, 3.948, 20.712], [9.42, 1.484, 19.188], [0.685, 1.12, 23.27], [5.939, 2.53, 22.784], [4.016, 10.668, 19.469], [2.433, 7.784, 22.786], [7.649, 3.915, 20.923], [4.187, 6.368, 23.265], [3.913, 5.784, 17.068], [4.189, 7.734, 24.74], [0.743, 1.403, 21.043], [9.436, 10.504, 22.978], [4.188, 4.927, 24.792], [4.118, 1.421, 21.126], [5.938, 10.502, 22.977], [5.949, 2.703, 20.648], [7.727, 1.418, 21.084], [5.921, 4.073, 19.088], [0.686, 2.487, 24.745], [0.867, 1.433, 17.19], [9.48, 7.978, 20.574], [2.437, 3.782, 24.37], [9.309, 4.092, 19.058], [7.685, 10.178, 24.794], [0.684, 10.18, 24.795], [9.509, 6.617, 19.019], [7.806, 9.214, 20.652], [2.34, 8.007, 20.644], [2.436, 9.032, 24.371], [4.188, 10.177, 24.794], [0.687, 4.93, 24.797], [4.244, 3.924, 20.965], [7.687, 2.487, 24.744], [5.9, 1.056, 19.271], [4.186, 2.485, 24.739], [2.437, 5.254, 22.981], [9.436, 2.533, 22.787], [5.937, 9.03, 24.367], [9.436, 9.031, 24.367], [2.644, 4.12, 19.05], [9.216, 5.221, 15.682], [0.725, 1.605, 14.507], [5.948, 6.581, 18.969], [9.425, 2.725, 17.271], [9.594, 9.453, 18.936], [0.113, 4.947, 14.302], [6.831, 5.203, 12.184], [9.436, 2.386, 15.063], [5.864, 5.418, 16.658], [0.649, 9.203, 20.902], [5.065, 10.743, 15.956], [3.885, 7.813, 17.304], [2.288, 9.49, 19.026], [4.644, 3.398, 14.478], [2.361, 6.679, 19.065], [7.562, 8.879, 16.26], [7.25, 7.33, 15.026], [8.802, 9.078, 11.85], [5.921, 8.185, 20.575], [4.03, 9.24, 20.8], [7.653, 1.624, 14.596], [2.48, 1.032, 13.758], [6.013, 7.817, 13.545]]}, "run_times": ["melt and quench of 2 cells with the learned potential PET-MAD, 64 runs (168 atoms): 2,185 to 7,542 s each on 4 vCPUs (AMD EPYC, Intel Xeon).", "r²SCAN relaxation, 117 runs (168 atoms): 182 to 1,627 s each on 16 vCPUs (AMD EPYC, Intel Xeon).", "HSE06 single point, 3 runs (168 atoms): 560 to 1,955 s each on 16 vCPUs (AMD EPYC, Intel Xeon)."]}